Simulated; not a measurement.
{"material": "AlN with In on 8.33% of the cation sites, with the dopants in quasi-random arrangement 4, stress-free", "wanted": "its permittivity, stiffness and piezoelectric constants", "series": ["AlN with 4 In on cation sites, in a cell of 48 formula units, stress-free: the dopants' arrangement changes", "AlN with 4 X on cation sites, in a cell of 48 formula units, with the dopants in quasi-random arrangement 4, stress-free: the element X changes", "AlN with n In on cation sites, in a cell of 48 formula units, with the dopants in quasi-random arrangement 4, stress-free: the number n changes"], "method": "Plane-wave PAW DFT in our DFT code, at 0 K, in a neutral periodic cell of 48 formula units, Al44In4N48, with a smooth cutoff centred at 570 eV (510 in HSE06). Structures were searched with the learned potential PET-MAD, and relaxed on the forces of r²SCAN+rVV10. The cations are in one fixed quasi-random arrangement. The cell's a and c are relaxed, and it keeps its hexagonal shape. Values in r²SCAN, PBEsol, LDA and HSE06 are each relaxed again in that functional, on its own lattice. Gaps are between the last filled and the first empty level on four k-points that include Γ, after a search for lower electronic states. Optical permittivities and Born charges are by perturbation theory, on k-points that our DFT code refines. The ions' harmonic response, the stiffness and the Berry phases are by finite differences on the k-point (¼, ¼, ¼), and in HSE06 on those four points.", "definitions": "Permittivities are relative and at fixed strain, stiffnesses are at fixed field, and piezoelectric constants are the proper ones. All are those of one domain, with no part from moving walls, hopping defects or a change of phase. Axis 3 is c, from a cation to the anion that it bonds along c, and the tensors are averaged about it. d33f = e33/C33 and e31f = e31 − e33·C13/C33 are a clamped film's, kt² = e33²/(e33² + ε₀·ε33·C33), and the sound speed is the longitudinal one at open circuit. The effective polar frequency is that at which one vibration with all the Born charges' strength would give the ions' part of the permittivity. The shifts are means along axis 3, for a field or a strain along it, and linearity is tested only there. Coordinations are Hoppe's effective ones.", "known_errors": ["Mean errors of r²SCAN+rVV10 against measurements at room temperature, with marks that were set beforehand: undoped wurtzites' stiffness, 5% on 15 values (mark 10%); undoped wurtzites' piezoelectric constants, 17% on 6 values (mark 20%); undoped wurtzites' static permittivity, 8% on 5 values (mark 15%); AlScN's stiffness, 5% on 14 values (mark 10%) and 8% on 6 changes with doping (mark 50%); AlScN's piezoelectric constants e, 10% on 11 values (mark 20%) and 22% on 2 changes with doping (mark 50%); AlScN's piezoelectric constants d, 13% on 7 values (mark 30%); d33 in wurtzite alloys other than AlScN, 57% on 4 values (mark 30%), which misses; their gain in d33, 37% on 6 changes with doping (mark 50%); AlN alloys' coupling, 36% on 7 values (mark 30%) and 65% on 2 changes with doping (mark 50%), which misses; AlN alloys' sound speed, 6% on 5 values (mark 7%) and 20% on 3 changes with doping (mark 50%); AlN alloys' static permittivity, 19% on 8 values (mark 20%); wurtzites' optical permittivity, 12% on 11 values (mark 10%) and 37% on 5 changes with doping (mark 50%), which misses.", "For AlN and its alloys alone, the sizes were off by these amounts: static permittivity −35 to +15% (9 values); constants e −13 to +24% (14 values); constants d −22 to +28% (9 values); coupling −4 to +94% (7 values); stiffness −16 to +14% (19 values); optical permittivity −6 to −3% (3 values).", "Most alloys' measured values are films' or resonators', and laboratories differ by up to about half, so that error may not all be the method's. Strained films, GaN's piezoelectric constants and hosts other than AlN, GaN and ZnO weren't checked against measurements.", "Against denser k-meshes, in three alloys, the semilocal permittivities, stiffnesses and e33 moved by 0.2% at most, and the shears' e by under 2%.", "In 8 polar cells VASP, along our DFT code's patterns of shifts, differed on average by 12.6% in the ions' part of ε33, 1.2% in e33 and 0.3% in C33.", "In 12 nitride alloys, the standard deviation between two or three quasi-random arrangements was 0 to 8% in e33, 1 to 12% in d33f and 0 to 5% in ε33."], "phases": {"wurtzite": {"static_permittivity_33": {"r²SCAN+rVV10": 9.45, "r²SCAN": 9.48, "PBEsol": 10.11, "LDA": 9.82, "HSE06": 9.41}, "static_permittivity_11": {"r²SCAN+rVV10": 8.08, "r²SCAN": 8.1, "PBEsol": 8.6, "LDA": 8.38, "HSE06": 8.02}, "optical_permittivity_33": {"r²SCAN+rVV10": 4.58, "r²SCAN": 4.56, "PBEsol": 4.99, "LDA": 4.88, "HSE06": 4.48}, "optical_permittivity_11": {"r²SCAN+rVV10": 4.38, "r²SCAN": 4.37, "PBEsol": 4.76, "LDA": 4.65, "HSE06": 4.29}, "e33_C_per_m2": {"r²SCAN+rVV10": 1.44, "r²SCAN": 1.39, "PBEsol": 1.49, "LDA": 1.55, "HSE06": 1.45}, "e31_C_per_m2": {"r²SCAN+rVV10": -0.6, "r²SCAN": -0.57, "PBEsol": -0.62, "LDA": -0.65, "HSE06": -0.59}, "e15_C_per_m2": {"r²SCAN+rVV10": -0.34, "r²SCAN": -0.32, "PBEsol": -0.36, "LDA": -0.38, "HSE06": -0.34}, "d33_pm_per_V": {"r²SCAN+rVV10": 5.1, "r²SCAN": 4.9, "PBEsol": 5.9, "LDA": 5.8, "HSE06": 5.2}, "d31_pm_per_V": {"r²SCAN+rVV10": -2.2, "r²SCAN": -2.1, "PBEsol": -2.5, "LDA": -2.5, "HSE06": -2.2}, "d15_pm_per_V": {"r²SCAN+rVV10": -3.0, "r²SCAN": -2.8, "PBEsol": -3.5, "LDA": -3.6, "HSE06": -3.0}, "d33f_pm_per_V": {"r²SCAN+rVV10": 3.86, "r²SCAN": 3.75, "PBEsol": 4.31, "LDA": 4.27, "HSE06": 3.91}, "e31f_C_per_m2": {"r²SCAN+rVV10": -1.01, "r²SCAN": -0.96, "PBEsol": -1.08, "LDA": -1.13, "HSE06": -1.02}, "thickness_coupling_kt2_percent": {"r²SCAN+rVV10": 6.2, "r²SCAN": 5.9, "PBEsol": 6.7, "LDA": 7.1, "HSE06": 6.4}, "C33_GPa": {"r²SCAN+rVV10": 372, "r²SCAN": 371, "PBEsol": 345, "LDA": 362, "HSE06": 370}, "C11_GPa": {"r²SCAN+rVV10": 385, "r²SCAN": 384, "PBEsol": 358, "LDA": 375, "HSE06": 385}, "C12_GPa": {"r²SCAN+rVV10": 138, "r²SCAN": 135, "PBEsol": 133, "LDA": 140, "HSE06": 138}, "C13_GPa": {"r²SCAN+rVV10": 107, "r²SCAN": 104, "PBEsol": 105, "LDA": 111, "HSE06": 108}, "C44_GPa": {"r²SCAN+rVV10": 113, "r²SCAN": 113, "PBEsol": 103, "LDA": 107, "HSE06": 113}, "sound_speed_along_c_km_per_s": {"r²SCAN+rVV10": 10.31, "r²SCAN": 10.3, "PBEsol": 9.99, "LDA": 10.14, "HSE06": 10.29}, "gap_eV": {"r²SCAN+rVV10": 4.02, "r²SCAN": 4.03, "PBEsol": 3.37, "LDA": 3.61, "HSE06": 4.81}, "lattice_constants_A": {"r²SCAN+rVV10": [3.138, 5.038], "r²SCAN": [3.142, 5.045], "PBEsol": [3.146, 5.049], "LDA": [3.121, 5.01], "HSE06": [3.139, 5.033]}, "what_explains_them_in_r²SCAN+rVV10": {"c_over_a": 1.605, "mean_u": 0.381, "least_and_most_buckling_of_a_column_A": [0.5, 0.65], "volume_per_cation_site_A3": 21.48, "density_g_per_cm3": 3.734, "by_element": {"Al": {"coordination": 4.0, "bond_A": 1.895, "bader_charge_e": 2.5, "born_charge_11_33_e": [2.55, 2.69], "shift_against_N_pm_per_MV_per_cm": 0.21, "shift_against_N_pm_per_percent_of_strain": 0.88}, "In": {"coordination": 4.0, "bond_A": 2.102, "bader_charge_e": 1.55, "born_charge_11_33_e": [2.59, 2.81], "shift_against_N_pm_per_MV_per_cm": 0.27, "shift_against_N_pm_per_percent_of_strain": 1.69}, "N": {"coordination": 3.9, "bond_A": 1.904, "bader_charge_e": -2.42, "born_charge_11_33_e": [-2.55, -2.7]}}, "largest_shear_stress_that_the_held_shape_leaves_GPa": 0.2, "effective_polar_frequency_11_33_per_cm": [654, 604], "ions'_part_of_the_permittivity_33": {"linear": 4.87, "between fields of ±1 MV/cm": 4.87}, "with_the_ions_clamped": {"e33_C_per_m2": -0.48, "C33_GPa": 462}, "ions'_part_of_e33_C_per_m2": {"linear": 1.91, "between strains of ±0.5%": 1.92}}}}, "changes": {"from": "AlN with In on 8.33% of the cation sites, stress-free", "the wurtzite phase's static permittivity along c": {"r²SCAN+rVV10": -0.01, "r²SCAN": -0.02, "PBEsol": -0.01, "LDA": -0.01, "HSE06": -0.01, "methods_agree_on_the_sign": "too close to tell"}, "the wurtzite phase's e33, in C/m²": {"r²SCAN+rVV10": 0.0, "r²SCAN": 0.0, "PBEsol": 0.0, "LDA": 0.0, "HSE06": 0.0, "methods_agree_on_the_sign": "too close to tell"}, "the wurtzite phase's d33 with its plane clamped, in pm/V": {"r²SCAN+rVV10": -0.01, "r²SCAN": 0.0, "PBEsol": -0.01, "LDA": 0.0, "HSE06": -0.01, "methods_agree_on_the_sign": "too close to tell"}, "the wurtzite phase's thickness coupling kt², in %": {"r²SCAN+rVV10": 0.0, "r²SCAN": 0.0, "PBEsol": 0.0, "LDA": 0.0, "HSE06": 0.0, "methods_agree_on_the_sign": "too close to tell"}, "the wurtzite phase's C33, in GPa": {"r²SCAN+rVV10": 0, "r²SCAN": 0, "PBEsol": 0, "LDA": 0, "HSE06": 0, "methods_agree_on_the_sign": "too close to tell"}}, "r²SCAN+rVV10_structure_of_the_wurtzite_phase": {"cell_A": [[9.414, 0.0, 0.0], [0.0, 10.871, 0.0], [0.0, 0.0, 10.076]], "fractional_positions": {"Al": "0.9995 0.0001 0.9996; 0.1596 0.2467 0.9996; 0.9995 0.1663 0.2491; 0.1629 0.4152 0.2551; 0.0029 0.9993 0.4991; 0.1644 0.2486 0.5003; 0.9990 0.1661 0.7497; 0.1631 0.4146 0.7460; 0.9974 0.4993 0.9990; 0.1641 0.7538 0.9993; 0.0011 0.6662 0.2494; 0.1633 0.9180 0.2497; 0.0005 0.5005 0.5004; 0.1656 0.7508 0.4991; 0.0005 0.6663 0.7491; 0.1641 0.9160 0.7497; 0.3256 0.9996 0.9960; 0.3279 0.1692 0.2551; 0.5015 0.4177 0.2601; 0.3279 0.9989 0.5050; 0.4989 0.2525 0.5005; 0.3298 0.1660 0.7459; 0.5026 0.4190 0.7418; 0.5017 0.7500 0.9960; 0.3314 0.6644 0.2553; 0.3303 0.4999 0.5009; 0.4984 0.7451 0.5047; 0.3313 0.6693 0.7460; 0.4982 0.9157 0.7557; 0.6745 0.9992 0.9964; 0.8381 0.2514 0.9997; 0.6725 0.1723 0.2515; 0.8356 0.4176 0.2495; 0.8368 0.2550 0.5000; 0.6702 0.1679 0.7514; 0.8337 0.4176 0.7497; 0.6721 0.5031 0.9997; 0.8357 0.7480 0.9997; 0.6683 0.6626 0.2492; 0.8401 0.9149 0.2457; 0.6694 0.5014 0.4998; 0.8370 0.7464 0.4987; 0.6687 0.6665 0.7496; 0.8364 0.9141 0.7544", "In": "0.4998 0.2479 0.0006; 0.3299 0.5037 0.0006; 0.4981 0.9158 0.2434; 0.6704 0.9997 0.5030", "N": "0.0011 0.0010 0.1883; 0.1645 0.2520 0.1907; 0.9988 0.1658 0.4392; 0.1645 0.4145 0.4438; 0.9985 0.0000 0.6891; 0.1641 0.2487 0.6874; 0.9977 0.1642 0.9392; 0.1499 0.4074 0.9332; 0.0013 0.5008 0.1894; 0.1677 0.7505 0.1906; 0.0024 0.6644 0.4388; 0.1665 0.9168 0.4394; 0.9989 0.5009 0.6890; 0.1643 0.7510 0.6876; 0.0016 0.6652 0.9398; 0.1615 0.9165 0.9380; 0.3150 0.0106 0.1828; 0.4986 0.2504 0.2109; 0.3320 0.1653 0.4446; 0.5001 0.4199 0.4481; 0.3318 0.9983 0.6935; 0.5003 0.2486 0.6913; 0.3154 0.1605 0.9318; 0.5164 0.4267 0.9261; 0.3315 0.4969 0.2114; 0.4992 0.7299 0.1826; 0.3315 0.6659 0.4441; 0.4832 0.9075 0.4524; 0.3307 0.5004 0.6913; 0.5016 0.7492 0.6933; 0.3308 0.6859 0.9316; 0.5001 0.9195 0.9473; 0.6848 0.0094 0.1864; 0.8369 0.2534 0.1891; 0.6691 0.1834 0.4378; 0.8356 0.4197 0.4389; 0.6678 0.9986 0.7124; 0.8347 0.2515 0.6890; 0.6852 0.1608 0.9364; 0.8336 0.4173 0.9396; 0.6674 0.4967 0.1908; 0.8336 0.7476 0.1890; 0.6669 0.6675 0.4395; 0.8509 0.9069 0.4325; 0.6702 0.5017 0.6871; 0.8345 0.7499 0.6890; 0.6699 0.6684 0.9388; 0.8379 0.9121 0.9423"}}, "run_times": ["one phase's search with PET-MAD, and its r²SCAN+rVV10 relaxations in our DFT code, 2 runs (96 atoms): 158 to 223 s each on 4 vCPUs (AMD EPYC).", "r²SCAN+rVV10 relaxations and responses to fields and strains, for 1 phase, in our DFT code (96 atoms): 64 s on one H200.", "the phases relaxed again in r²SCAN, in our DFT code, with steps from PET-MAD (96 atoms): 63 s on 8 vCPUs (AMD EPYC).", "r²SCAN relaxations and responses to fields and strains, for 1 phase, in our DFT code (96 atoms): 28 s on one H200.", "the phases relaxed again in PBEsol, in our DFT code, with steps from PET-MAD (96 atoms): 31 s on 8 vCPUs (AMD EPYC).", "PBEsol relaxations and responses to fields and strains, for 1 phase, in our DFT code (96 atoms): 29 s on one H200.", "the phases relaxed again in LDA, in our DFT code, with steps from PET-MAD (96 atoms): 39 s on 8 vCPUs (AMD EPYC).", "LDA relaxations and responses to fields and strains, for 1 phase, in our DFT code (96 atoms): 23 s on one H200.", "HSE06 relaxations and responses to fields and strains, for 1 phase, in our DFT code (96 atoms): 92 s on one H200."]}